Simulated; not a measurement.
{"formula": "Ti2V5Mo4", "space_group": "C2/m", "property": "orbital make-up of the electronic states", "method": {"name": "r²SCAN, with Löwdin's projections of the states", "program": "our DFT code", "known_error": "In our tests on 61 crystals, our DFT code and VASP agreed within 0.05 eV on a centre and 1 point on a share nine times in ten, but another choice of orbitals often changes a share by 10 to 60% of itself, and typically moves a centre by 0.1 eV, or by 0.3 for an early metal's d and 0.7 for a metal's p."}, "notes": ["Our DFT code projects the states on free atoms' orbitals, made orthogonal by Löwdin's method, and our own script averages over energy, so counts and shares are approximate.", "A shell's centre is the mean energy of the middle 80% of its filled states, over all its element's atoms, and its marks are the means around their 10% and 90% points. Its count includes its share of the bonds, so a formally empty shell has one too.", "Energies are from the Fermi level, and states are counted down to −17 eV. A shell may have gaps between its marks, so its centre is a mean and needn't be a level. Weight in a distant band can pull a mark far out, and the centre too.", "Densities of states are of both spins, and are converged to about 5%, except beside narrow peaks and in dips. Those at the Fermi level are averaged over about 0.1 eV, so beside a steep edge they take in its tail.", "The rest of the states lies in shells that aren't named, such as most elements' outer s, or in no orbital, as between the atoms. Most metals' empty p shells aren't projected on, so their neighbours' counts and shares take in part of that weight."], "structure": {"cell": {"a": 15.464, "b": 3.092, "c": 7.047, "beta": 107.25}, "sites": [["Ti", "4i", 0.0908, 0, 0.4574], ["V", "2a", 0, 0, 0], ["V", "4i", 0.1812, 0, 0.9106], ["V", "4i", 0.2651, 0, 0.3536], ["Mo", "4i", 0.3604, 0, 0.815], ["Mo", "4i", 0.4479, 0, 0.2599]], "relaxed_in": "r²SCAN", "starting_structure": "a calculated one from the Alexandria database"}, "values": {"filled_shells": {"Ti 3d": {"electrons_per_atom": 2.9, "centre_eV": -1.44, "lower_mark_eV": -3.2, "upper_mark_eV": -0.2}, "V 3d": {"electrons_per_atom": 3.9, "centre_eV": -1.46, "lower_mark_eV": -3.2, "upper_mark_eV": -0.3}, "Mo 4d": {"electrons_per_atom": 5.5, "centre_eV": -2.02, "lower_mark_eV": -3.6, "upper_mark_eV": -0.5}}, "states_at_the_fermi_level_per_eV_per_atom": 1.16, "mean_states_per_eV_per_atom_in_ranges_from_the_fermi_level": {"−1.5 to 0 eV": 1.44, "−0.3 to 0 eV": 1.4, "0 to 0.3 eV": 0.97, "0 to 1.5 eV": 0.66}, "shares_at_the_fermi_level_percent": {"V 3d": 46, "Mo 4d": 22, "Ti 3d": 17, "the rest": 16}, "states_at_the_fermi_level_per_eV_per_atom_of_its_element": {"Ti 3d": 1.08, "V 3d": 1.17, "Mo 4d": 0.7}}, "ground_state": {"method": "r²SCAN", "program": "our DFT code", "energy_above_hull_meV_per_atom": 45, "magnetic_order": "none"}, "notes_on_the_results": {"notes": ["Within 1.5 eV of the Fermi level the density of states, per eV and atom and averaged over about 0.1 eV, is highest (1.72) at −0.60 eV. It stays above half of that from −2.23 to +0.23 eV, which reaches beyond those 1.5 eV. Within 1.5 eV of the Fermi level it is lowest (0.48) at +0.80 eV."]}, "run_times": {"this_property": ["Our DFT code, r²SCAN single point with density of states (11 atoms, 864 k-points, 4,840-point k-mesh for the density of states): 1.8 min on 16 vCPUs (AMD EPYC)."]}}